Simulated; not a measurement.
{"formula": "Y3Ge5", "space_group": "P-62c", "property": "optical response and colour of a metal", "method": {"name": "r²SCAN", "program": "dft", "known_error": "In our tests on 21 metals, its reflectance near 633 nm missed the measured one by 4 percentage points in the median, but by 19 to 28 in copper, TiN and AuAl₂, and in an earlier test by 38 in VN."}, "notes": ["The spectrum is that of independent particles, without local fields or spin–orbit coupling. The free electrons' damping isn't calculated, but taken as 0.1 eV. The transitions between bands are smeared by 0.1 eV, and their lifetimes, which would smooth peaks and dips, are left out.", "A reflectance is a flat surface's at normal incidence, and the colour is that of its mirror reflection in daylight. They and ε are means over polarisations. The film is free-standing and has that mean ε, and the sunlight is AM1.5G. The sphere is far smaller than the wavelength, and a value for a range is a mean over photon energy.", "The lowest plasmon is taken as the first energy at which ε₁ rises through zero with an ε₂ under 2, or under 5 if that zero is sharp. The strongest peak of energy loss can lie far higher. Over 8 eV ε₁ often grazes zero, so the plasmon can be many eV wide, and another zero could have counted. Its energy hasn't been tested against measurement."], "structure": {"cell": {"a": 6.891, "c": 8.359}, "sites": [["Y", "6g", 0.3322, 0, 0], ["Ge", "2b", 0, 0, 0.25], ["Ge", "2c", "1/3", "2/3", 0.25], ["Ge", "6h", 0.3992, 0.3306, 0.25]], "relaxed_in": "r²SCAN", "starting_structure": "a guess, made by putting other elements into another crystal's structure, and relaxing or resizing it with learned potentials"}, "values": {"unscreened_plasma_energy_of_free_electrons_eV": 3.28, "least_unscreened_plasma_energy_over_polarisations_eV": 2.72, "polarisation_of_plasmon_and_onset": "across c", "lowest_plasmon_eV": 15.47, "interband_onset_eV": null, "reflectance_percent": {"450 nm": 52, "550 nm": 59, "633 nm": 56, "650 nm": 56}, "permittivity_at_633_nm": {"ε1": 4.1, "ε2": 26}, "interband_ε2": {"0.5 eV": 23, "0.75 eV": 39, "1 eV": 35, "1.25 eV": 28, "1.5 eV": 34, "2 eV": 27, "3 eV": 18, "5 eV": 8.6}, "colour_CIELAB": {"L*": 81, "a*": -3, "b*": 4, "C*": 5}, "sunlight_absorbed_by_an_opaque_piece_percent": 43, "daylight_through_a_10_nm_film_percent": 16, "width_of_hyperbolic_range_eV": 0.0, "absorption_of_a_small_sphere_in_water_um2_per_um3": {"400 to 700 nm": 12, "700 to 1350 nm": 3.7}, "mean_interband_ε2_from_800_to_2500_nm": 33}, "ground_state": {"method": "r²SCAN", "program": "dft", "energy_above_hull_meV_per_atom": 0, "magnetic_order": "none"}, "notes_on_the_results": {"notes": ["The free electrons' plasma energy is 3.28 eV (3.5 across c and 2.7 along c). The plasmon is given for light polarised across c, where the crystal conducts best. That polarisation's ε₁ first rises through zero at 0.49 eV, but with an ε₂ of 36 that is too damped to count as a plasmon. The lowest zero that is sharp, or has little loss, is the plasmon at 15.47 eV.", "Up to 8 eV, the mean ε₂ of the transitions between bands has local peaks of 43 at 0.8 eV and 34 at 1.6 eV. For light polarised across c, the ε₂ of the transitions between bands is already over 1 at 0.3 eV, the lowest energy that is looked at, so no onset is given. A clear window, in which it stays under 1 just above the plasmon, is looked for only where the plasmon lies under 5 eV.", "At 633 nm, depending on the polarisation, it reflects 58% across c and 52% along c, a contrast of 6 points.", "The absorption of a small sphere of it in water has no strong, clear peak between 0.5 and 5 eV, but rises to 60 μm² per μm³ by 5 eV. The sphere's plasmon needs ε₁ near −3.5 and a small ε₂.", "From 3.20 eV to 4.75 eV, ε₁ is negative for one polarisation and positive for another, and that is the widest of several such stretches. But to count as hyperbolic it has to be larger in size than ε₂ in both, and no such range is 0.05 eV wide. Within that stretch it comes nearest at 4.04 eV, where ε is −5.2 + 12i across c and 2.9 + 11i along c."]}, "run_times": {"this_property": ["r²SCAN single point with independent-particle optics (16 atoms, 294 k-points, 128 empty bands): 65 min on 4 vCPUs (AMD EPYC)."]}}